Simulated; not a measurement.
{"formula": "CsSrAsS4", "space_group": "P2_1/m", "property": "Bader charges", "method": {"name": "r²SCAN+rVV10, with Bader's analysis of the density", "program": "our DFT code", "known_error": "In our tests on over 100 crystals, our DFT code's and VASP's mean charges of an element differed by 0.01 e in the median, and by about 0.3 e at most, in perchlorates, where our DFT code's match a calculation with all the electrons."}, "notes": ["A Bader charge is not an oxidation state: in a salt it's usually smaller, and in an alloy it also counts how the atoms share the space.", "Our own script averages the atoms' charges, and gives any maximum of the density on a bond between two like atoms of a non-metal or metalloid to those atoms.", "The remaining notes are on the crystal's structure and ground state.", "The gap in r²SCAN+rVV10 is typically 20 to 30% too narrow, by our tests."], "values": {"mean_charges_e": {"Cs": 0.84, "Sr": 1.57, "As": 1.19, "S": -0.9}, "mean_basin_volumes_Å3": {"Cs": 38.4, "Sr": 19.0, "As": 13.8, "S": 33.3}}, "structure": {"cell": {"a": 6.689, "b": 6.866, "c": 9.415, "beta": 108.91}, "sites": [["Cs", "2e", 0.2138, 0.25, 0.4286], ["Sr", "2e", 0.2679, 0.25, 0.9546], ["As", "2e", 0.6951, 0.25, 0.816], ["S", "2e", 0.8814, 0.25, 0.0529], ["S", "2e", 0.8909, 0.25, 0.6736], ["S", "4f", 0.5115, 0.4981, 0.2242]], "relaxed_in": "r²SCAN+rVV10", "starting_structure": "a calculated one from the Alexandria database"}, "ground_state": {"method": "r²SCAN+rVV10", "program": "our DFT code", "energy_above_hull_meV_per_atom": 0, "magnetic_order": "none"}, "run_times": {"this_property": ["Our DFT code, r²SCAN+rVV10 single point with Bader charges (14 atoms, 96 k-points): 23 s on 16 vCPUs (Intel Xeon)."]}}